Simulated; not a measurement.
{"formula": "RbNp2F11", "space_group": "Ibam", "property": "relaxed structure and formation energy", "method": {"name": "r²SCAN+U (U = 1 eV on Np)", "program": "dft", "known_error": "On 18 oxides and halides of Np and Pu in our tests, each left out of the fit of its elements' energies, it missed measured formation enthalpies by 0.04 eV per atom on average, but, partly against estimated enthalpies, it put some halides 0.05 to 0.27 too low."}, "notes": ["A learned potential took the relaxation's first steps, and DFT finished it. No distortion of lower symmetry was looked for, except any that an order of spins or orbitals brings, so the crystal may be unstable against one.", "The values with spin–orbit coupling rest on a further run, with no atom moved and the spins started along c. All the others leave it out.", "The hull is built from a list of measured and predicted phases of these elements, in the same method. Most of those were relaxed by a learned potential and then loosely by DFT, which in a few left the potential's cell as it was.", "The energies of the metals with a U, and of O₂, F₂ and Cl₂, each have a shift that is fitted to measured formation enthalpies.", "In our tests on halides, partly against estimated enthalpies, the method favoured trivalent Np too much, by up to 0.25 eV per atom, which bears on the energy above the hull.", "A label such as F1 counts that element's sites, in the structure's order.", "The formation energy is relative to bcc Rb, Np's fitted energy and F₂'s fitted energy.", "The moments on neptunium are the spins alone, without the orbital moment, which opposes the spin and is usually as large or larger. The real moments on neptunium, and their order, may be quite different, or they may vanish.", "Neptunium has no stable isotope, so this crystal is radioactive.", "The formation energy isn't corrected for spin–orbit coupling.", "In our tests on NpO₂ and PuO₂, the gap in r²SCAN+U was 0.9 to 1.4 eV too narrow (against the measured gaps in McCleskey et al., J. Appl. Phys. 113, 013515, 2013).", "With spin–orbit coupling a gap in r²SCAN+U is usually too narrow, so it needn't be nearer the real one than the gap without.", "r²SCAN+U can choose the wrong magnetic order, or give one to a crystal that really has none."], "caution": "Some of these results are doubtful; see the notes after them.", "values": {"formation_energy_eV_per_atom": -3.474, "energy_above_hull_meV_per_atom": 18, "band_gap_eV": 2.0, "gap_is_direct": true, "least_direct_gap_eV": 2.0, "density_g_per_cm3": 4.33, "volume_Å3_per_atom": 21.06, "magnetic_order": "antiferromagnetic", "kind_of_order_is_decided_in_this_method": true, "net_moment_μB_per_formula_unit": 0.0, "band_gap_with_spin_orbit_eV": 1.79, "dimensions_of_bonding": 3, "is_polar": false, "nearest_neighbours_Å": {"Np–F": 2.04, "Rb–F": 2.86}, "neighbours": {"Rb": "8 F (4 at 2.86 and 4 at 2.88 Å) [RbF₈ square antiprism]", "Np": "7 F at 2.04 to 2.53 Å", "F1": "2 Np at 2.27 Å (180° apart)", "F2": "2 Np at 2.14 and 2.53 Å (156° apart)", "F3": "1 Np at 2.04 Å and 1 Rb at 2.88 Å", "F4": "1 Np at 2.04 Å and 1 Rb at 2.86 Å"}, "lowest_mixture_of_other_formulas": [{"formula": "RbNpF6", "space_group": "R-3", "share_of_atoms": 0.457, "formation_energy_eV_per_atom": -3.477, "structure_is_from": "Alexandria"}, {"formula": "NpF6", "space_group": "Pnma", "share_of_atoms": 0.3, "formation_energy_eV_per_atom": -3.188, "structure_is_from": "the Materials Project"}, {"formula": "RbNp3F13", "space_group": "Pmc2_1", "share_of_atoms": 0.243, "formation_energy_eV_per_atom": -3.896, "structure_is_by_analogy": true}], "energy_above_that_mixture_meV_per_atom": 18}, "structure": {"cell": {"a": 8.596, "b": 10.614, "c": 12.923}, "sites": [["Rb", "4a", 0, 0, 0.25], ["Np", "8j", 0.1498, 0.3239, 0], ["F", "4d", 0.5, 0, 0], ["F", "8j", 0.1415, 0.7131, 0], ["F", "16k", 0.0863, 0.2082, 0.1192], ["F", "16k", 0.244, 0.0721, 0.3878]], "relaxed_in": "r²SCAN+U (U = 1 eV on Np)", "before_relaxation": {"source": "a calculated one from the Alexandria database", "space_group": "Ibam", "cell": {"a": 9.795, "b": 10.257, "c": 12.231}, "sites": [["Rb", "4a", 0, 0, 0.25], ["Np", "8j", 0.1551, 0.3381, 0], ["F", "4d", 0.5, 0, 0], ["F", "8j", 0.1974, 0.696, 0], ["F", "16k", 0.0556, 0.2354, 0.1201], ["F", "16k", 0.2378, 0.0643, 0.381]]}}, "notes_on_the_results": {"notes": ["The crystal's relaxation moved far from the starting structure.", "Through its 7 F, Np shares corners with 3 Np. That count leaves out Rb.", "Another structure of this formula, one from Alexandria in space group Ibam too but with its atoms arranged differently, lies 6 meV per atom above the crystal.", "Occupations of the f shells' natural orbitals, out of 1 for each spin, with U = 1 eV on Np: Np, majority 0.99 × 2, 0.27, 0.24, 0.11, 0.10, 0.08 and minority 0.18, 0.17, 0.10, 0.08, 0.07, 0.05, 0.01. These 5f orbitals are found without spin–orbit coupling, which would mix them, so the real states are combinations of them.", "The electrons with a U may settle in several states, and this is the lowest that a search found in this cell.", "The band gap is direct, at the zone-boundary point k = (0, 0, 1). The valence bands are as high at Γ, to within 0.01 eV. The conduction bands are as low at the zone-boundary point k = (0.5, 0, 0.5), to within 0.01 eV. Here k is in the reciprocal axes of the conventional cell."]}, "run_times": {"relaxation_and_ground_state": ["The learned potential PET-OMat, first guess at the structure, which DFT may not use (28 atoms): 11 s on 4 vCPUs (AMD EPYC).", "r²SCAN+U single point, 5 runs (28 atoms): from 62 s (3×3×3 k-mesh, light settings) to 3.2 min (16 k-points, spin-polarised, light settings) on 4 vCPUs (Intel Xeon), summing to 10 min.", "r²SCAN+U single point, 21 runs (spin-polarised): from 32 s (28 atoms, 3×3×3 k-mesh, light settings) to 2.3 min (28 atoms, 72 k-points) on 16 vCPUs (Intel Xeon), summing to 27 min.", "r²SCAN+U search for the lowest filling of the orbitals, 2 runs (28 atoms, spin-polarised, light settings): 75 s (2×2×2 k-mesh) and 3.6 min (4 k-points) on 4 vCPUs (Intel Xeon).", "r²SCAN+U relaxation, 3 runs (28 atoms, spin-polarised): from 1.8 min (3×3×3 k-mesh, 2 steps) to 13 min (16 k-points, 31 steps) on 16 vCPUs (Intel Xeon), summing to 20 min.", "r²SCAN+U single point with band energies, 3 runs (28 atoms, spin-polarised): from 2.1 min (72 k-points, bands at 19 k-points) to 4.1 min (72 k-points, bands at 36 k-points) on 16 vCPUs (Intel Xeon), summing to 9.4 min.", "r²SCAN+U+SOC single point with band energies, 2 runs (28 atoms, 16 k-points): 8.2 min (bands at 10 k-points) and 2.2 h (with a search for the band edges over many further k-points) on 16 vCPUs (Intel Xeon).", "Together these used 54 vCPU-hours."]}}